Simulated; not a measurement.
{"formula": "CdInAsS", "space_group": "R3m", "property": "refractive index and optical absorption", "method": {"name": "r²SCAN+rVV10 by independent particles, moved to HSE06's gap, without excitons, local fields, phonons or spin–orbit coupling", "program": "dft", "known_error": "In our tests on 54 crystals with direct gaps over 1.2 eV, it missed the refractive index measured below the gap by 3% on average, while Abbe numbers were about a quarter too high, and absorption near the edge was often only half the measured."}, "caution": "Some of these results are doubtful; see the notes after them.", "structure": {"cell": {"a": 4.231, "c": 20.632}, "sites": [["Cd", "3a", 0, 0, 0], ["In", "3a", 0, 0, 0.4982], ["As", "3a", 0, 0, 0.8734], ["S", "3a", 0, 0, 0.3755]], "relaxed_in": "r²SCAN+rVV10", "starting_structure": "a calculated one, made by putting other elements into a structure from the Materials Project or the Crystallography Open Database and relaxing it with the learned potential PET-OMat"}, "values": {"refractive_index_at_long_wavelengths": 2.83, "electronic_permittivity": 8.02, "refractive_index_at_589_nm": 3.07, "refractive_index_at_589_nm_by_polarisation": {"across c": 3.11, "along c": 2.99}, "birefringence_at_long_wavelengths": 0.153, "birefringence_at_589_nm": 0.118, "abbe_number": null, "onset_of_direct_absorption_at_1_per_μm_eV": 0.97, "onset_above_band_gap_eV": 0.05, "onset_of_direct_absorption_at_10_per_μm_eV": 2.33, "direct_absorption_at_589_nm_per_μm": 6.4, "efficiency_of_an_ideal_solar_cell_0.5_μm_thick_by_direct_absorption_percent": 27.7}, "ground_state": {"method": "r²SCAN+rVV10", "program": "dft", "energy_above_hull_meV_per_atom": 20, "magnetic_order": "none"}, "notes_on_the_results": {"notes": ["Every transition is moved up by 0.38 eV, which makes the least direct gap 0.92 eV, as in HSE06. That is also its band gap.", "The transition across r²SCAN+rVV10's least direct gap, at Γ, is allowed: its Kane energy 2|p|²/m is 6.3 eV, as a mean over polarisations (9.5 across c and 0.00 along c). That is summed over the 2 transitions within about 0.03 eV of the lowest.", "Some polarisation reaches 1 per μm at 0.95 eV, and at 1.41 eV all of them do, a spread of 0.47 eV. By axis, it is first reached at 0.95 eV across c and 1.41 eV along c.", "Up to 8 eV, the mean ε₂, smoothed, has peaks of 9.3 at 4.5 eV and 11 at 5.8 eV.", "Light of 589 nm lies above the direct gap, so the index there is the real part of a complex one, which we haven't tested and which can change fast with the wavelength. The mean index rises by 0.0735 from 656 to 486 nm, for an Abbe number of 28.2, which doesn't count, since the crystal absorbs at or near those wavelengths.", "Sunlight (AM1.5G) offers 52.1 mA/cm² above the band gap of 0.92 eV, of which a film 500 nm thick on a mirror, with no reflection at its front, absorbs 47.8. With only the radiative loss of a perfect absorber with that gap, a film's efficiency would be 27.7%.", "Spin–orbit coupling, which is left out, narrows the least direct gap by 0.13 eV, and may move the onsets by as much.", "The onsets share the error of HSE06's gap. In our tests on 27 semiconductors to which it gave under 1 eV, HSE06 missed the measured gap by 0.2 eV on average.", "The remaining notes are on the crystal's structure and ground state.", "At its size, the gap in r²SCAN+rVV10 is typically 20 to 40% too narrow, by our tests, and can be under half the real one."]}, "run_times": {"this_property": ["HSE06 single point with band energies (4 atoms, 196 k-points, bands at 1 k-point): 29 s on 16 vCPUs (AMD EPYC).", "r²SCAN+rVV10 single point with independent-particle optics, 2 runs (4 atoms, 338 k-points): 12 s (1 k-point for the optics, 7 empty bands) and 5.3 min (20 empty bands) on 4 vCPUs (AMD EPYC).", "Together these used 30 vCPU-minutes."]}}